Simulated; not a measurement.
{"material": "amorphous Y₁O₁.₂₉N₀.₁₄ on monolayer WS₂", "family": "amorphous insulators on monolayer channels", "design": {"channel": "WS2", "host": "Y", "guest": "Y", "share": 0.4, "nitrogen": 0.1}, "what": "one periodic stack of partly crystallised Y₁O₁.₂₉N₀.₁₄ and monolayer WS₂, with two interfaces", "formula": "W12Y45H8N7O61S24", "method": "A stack is periodic, with one perfect trigonal prismatic sheet of 12 formula units between the two faces of a film of the insulator. The film was melted and quenched alone by the learned potential PET-MAD, with every mass set to 25 u, and four hydrogens on each face, which extra anions balance (two H₂O in an oxide). Restraints kept it within 21 Å, the anions apart, and each hydrogen on an anion near its face. That potential, with D3's dispersion, laid the sheet on the film and set the stack's height. Then r²SCAN+rVV10 relaxed its atoms for up to about eight steps at Γ, and r²SCAN at one other k-point lined up the sheet and the film's middle by the potentials at their atoms. The insulator's edges are medians over 6 cells of the glass alone, which PET-MAD quenched and r²SCAN relaxed. They are from PBE0 with 1/ε∞ of exact exchange, in one snapshot of PET-MAD's zero-point and 300 K vibrations. The sheet is cut from the 2H crystal, as r²SCAN+rVV10 relaxes that. Its edges are the free sheet's in HSE06, each moved as spin–orbit coupling moves r²SCAN's. The code is our DFT code, but for the crystal, the spin–orbit shifts and the glass's ε∞, which are VASP's.", "check_against_measurements": {"summary": "This method failed its check, against 20 barriers for holes by photoemission on MoS₂ and WS₂ of one or more layers. A change of insulator was 1.31 eV off (root mean square), where 0.5 was allowed and predicting no change gives 1.28. The values were 1.0 eV off, and the worst, one each of TiO₂ and ZnO, 2.5 eV. Three changes of channel on silica were 0.95 eV off, against 0.57. Six conduction edges by internal photoemission were from 0.4 eV too low to 1.4 eV too high. These figures are from before hydrogen was tethered to the anions in the melt. The channel's gap, which the barrier for electrons subtracts, is unchecked, as are the density, the permittivity and the bonds.", "properties": {}}, "caveats": ["The barriers rest on the dipoles of the film's faces, which the potential and the assumed amount of hydrogen set, and the standard errors leave that out. The potential feels no long-range field, and nothing keeps a film unpolarised. So a stack's barriers are for the film's middle, between faces whose own can differ by 2 eV. An insulator that is grown on a sheet may meet it quite differently, and its screening of the sheet's gap isn't included.", "A stack has a gap if r²SCAN gives it over 0.3 eV at its one k-point. The others are averaged in, and the mean is unsound if they are the majority.", "By our own rule, a cell is partly crystallised if its cations' strongest Bragg peak is over half a perfect crystal's. Glassy ones have 0.15 to 0.4 of it, and some lie between.", "The hybrid's gaps of these glasses can miss those of real films by about 2 eV either way. Silica's is 9.9 eV against a measured 8.9 (Afanas'ev and Stesmans, 2000).", "The quick quench leaves defects in some films, such as molecules of water, or silicon with under four anions."], "against_photoemission": "This very pair wasn't compared. In the check's Y₂O₃ on monolayer WS₂, the barrier for holes is 1.40 eV below one group's measured value. Nitrogen moves the valence edge, and this design may miss by another amount.", "this_stack": {"electron_barrier_ev": null, "hole_barrier_ev": null, "r2scan_gap_at_one_k_point_ev": 0.085}, "mean_of_all_stacks": {"electron_barrier_ev": null, "hole_barrier_ev": null, "percent_with_a_gap": 37.5}, "partly_crystallised": true, "strongest_bragg_peak_of_the_cations": 0.534, "closest_pair_across_without_hydrogen": {"atoms": "S–O", "angstrom": 3.05}, "hydrogens_on_no_anion": 0, "oxygens_with_two_or_more_hydrogens": 0, "quench_ps": 14.1, "structure_from_learned_potential": {"lattice_angstrom": [[10.97, 0.0, 0.0], [-5.485, 9.5, 0.0], [0.0, 0.0, 24.625]], "sites_fractional": [["W", 0.1699, 0.6472, 0.0613], ["S", 0.837, 0.3154, 0.9977], ["S", 0.8356, 0.3146, 0.1253], ["W", 0.3357, 0.9803, 0.0615], ["S", 0.0034, 0.6483, 0.998], ["S", 0.0038, 0.6494, 0.1245], ["W", 0.1696, 0.1485, 0.0619], ["S", 0.8376, 0.8153, 0.9972], ["S", 0.8331, 0.8146, 0.122], ["W", 0.3342, 0.4792, 0.0617], ["S", 0.0042, 0.1494, 0.9973], ["S", 0.0018, 0.1475, 0.1251], ["W", 0.5045, 0.8159, 0.0619], ["S", 0.1685, 0.4804, 0.998], ["S", 0.1695, 0.4817, 0.1254], ["W", 0.5028, 0.3148, 0.0609], ["S", 0.17, 0.9822, 0.9982], ["S", 0.1698, 0.9807, 0.1252], ["W", 0.67, 0.6462, 0.0601], ["S", 0.3356, 0.3142, 0.9979], ["S", 0.3377, 0.3153, 0.1254], ["W", 0.8364, 0.9833, 0.0603], ["S", 0.5012, 0.6466, 0.9993], ["S", 0.5042, 0.6475, 0.1238], ["W", 0.671, 0.1484, 0.0611], ["S", 0.3393, 0.8145, 0.9987], ["S", 0.3363, 0.8137, 0.1246], ["W", 0.836, 0.4804, 0.0615], ["S", 0.5025, 0.1465, 0.9977], ["S", 0.503, 0.1473, 0.1237], ["W", 0.0037, 0.8155, 0.0609], ["S", 0.6703, 0.4796, 0.9972], ["S", 0.6692, 0.4817, 0.1244], ["W", 0.002, 0.3143, 0.0616], ["S", 0.669, 0.981, 0.9971], ["S", 0.67, 0.9818, 0.1248], ["Y", 0.0081, 0.6309, 0.6833], ["N", 0.7745, 0.636, 0.5407], ["Y", 0.2971, 0.8383, 0.5494], ["Y", 0.2498, 0.2919, 0.3868], ["Y", 0.0867, 0.3942, 0.2877], ["O", 0.2461, 0.6007, 0.5512], ["Y", 0.4428, 0.0081, 0.8771], ["Y", 0.9203, 0.4321, 0.8084], ["Y", 0.302, 0.2637, 0.6513], ["Y", 0.9628, 0.2996, 0.4449], ["N", 0.0951, 0.0449, 0.8077], ["Y", 0.9261, 0.0995, 0.5835], ["O", 0.2722, 0.5594, 0.8652], ["Y", 0.346, 0.497, 0.5092], ["N", 0.9003, 0.7492, 0.6608], ["O", 0.8549, 0.8908, 0.3336], ["O", 0.7753, 0.0626, 0.426], ["O", 0.0123, 0.2614, 0.3601], ["Y", 0.9875, 0.2771, 0.6943], ["Y", 0.514, 0.9129, 0.423], ["Y", 0.6795, 0.1773, 0.5395], ["O", 0.5692, 0.9501, 0.54], ["Y", 0.0894, 0.8397, 0.8213], ["O", 0.4803, 0.2232, 0.8641], ["O", 0.1009, 0.0644, 0.3811], ["Y", 0.691, 0.7947, 0.2646], ["O", 0.8602, 0.2963, 0.2785], ["O", 0.3261, 0.5054, 0.3361], ["O", 0.5327, 0.2849, 0.2404], ["Y", 0.1301, 0.7809, 0.2378], ["O", 0.2015, 0.9682, 0.5584], ["O", 0.2434, 0.6689, 0.7263], ["O", 0.4152, 0.2812, 0.3336], ["O", 0.4856, 0.7134, 0.4567], ["Y", 0.6351, 0.8918, 0.7635], ["O", 0.8586, 0.0671, 0.752], ["O", 0.3607, 0.884, 0.3566], ["O", 0.0704, 0.6906, 0.5919], ["O", 0.8962, 0.5985, 0.2663], ["O", 0.5137, 0.6816, 0.8039], ["N", 0.6111, 0.1678, 0.3498], ["O", 0.9689, 0.9928, 0.513], ["O", 0.6546, 0.6478, 0.8867], ["O", 0.0728, 0.3571, 0.7805], ["Y", 0.3057, 0.5194, 0.771], ["Y", 0.2165, 0.1365, 0.5108], ["O", 0.947, 0.851, 0.2333], ["Y", 0.3334, 0.9108, 0.7159], ["Y", 0.9025, 0.9467, 0.4252], ["Y", 0.9712, 0.8168, 0.5784], ["Y", 0.7233, 0.3718, 0.2983], ["O", 0.999, 0.7726, 0.4172], ["O", 0.3296, 0.1454, 0.4376], ["Y", 0.4215, 0.4302, 0.2686], ["Y", 0.972, 0.9401, 0.7171], ["O", 0.3345, 0.9794, 0.8043], ["O", 0.477, 0.6515, 0.2409], ["Y", 0.3318, 0.185, 0.7915], ["O", 0.2735, 0.4238, 0.6901], ["Y", 0.3161, 0.6128, 0.6422], ["O", 0.8502, 0.255, 0.8557], ["N", 0.5071, 0.6099, 0.5794], ["N", 0.0612, 0.1289, 0.6549], ["Y", 0.6259, 0.2558, 0.684], ["O", 0.8885, 0.6179, 0.82], ["O", 0.8348, 0.0359, 0.2524], ["O", 0.5876, 0.8425, 0.3364], ["O", 0.7552, 0.7744, 0.749], ["O", 0.7881, 0.1599, 0.6317], ["O", 0.5685, 0.0274, 0.7148], ["O", 0.3677, 0.8458, 0.6329], ["O", 0.8434, 0.3983, 0.7246], ["Y", 0.7727, 0.1037, 0.334], ["Y", 0.5992, 0.9404, 0.6332], ["Y", 0.4125, 0.0702, 0.2974], ["O", 0.3611, 0.8968, 0.2419], ["O", 0.1873, 0.2713, 0.2634], ["Y", 0.5436, 0.2925, 0.412], ["Y", 0.9679, 0.1587, 0.8253], ["O", 0.7635, 0.8839, 0.602], ["Y", 0.6641, 0.5912, 0.8004], ["Y", 0.4938, 0.7146, 0.8852], ["O", 0.5757, 0.2236, 0.5999], ["O", 0.9853, 0.4987, 0.4701], ["Y", 0.5422, 0.627, 0.3868], ["Y", 0.0242, 0.4909, 0.5587], ["O", 0.1594, 0.309, 0.4661], ["Y", 0.8354, 0.5752, 0.4638], ["O", 0.3411, 0.9025, 0.465], ["O", 0.7423, 0.7228, 0.429], ["O", 0.0616, 0.4654, 0.6439], ["O", 0.4437, 0.4139, 0.7858], ["Y", 0.2133, 0.9275, 0.4024], ["Y", 0.3731, 0.7366, 0.2942], ["Y", 0.0501, 0.0475, 0.2918], ["O", 0.1066, 0.8317, 0.7343], ["O", 0.167, 0.9335, 0.3026], ["O", 0.5355, 0.7572, 0.6874], ["Y", 0.6612, 0.766, 0.5247], ["O", 0.4528, 0.4387, 0.4355], ["O", 0.7554, 0.4804, 0.3788], ["O", 0.2204, 0.8321, 0.8921], ["O", 0.3836, 0.1508, 0.7073], ["O", 0.5917, 0.439, 0.6593], ["N", 0.3402, 0.317, 0.5623], ["O", 0.6472, 0.5973, 0.3057], ["O", 0.1522, 0.614, 0.2727], ["Y", 0.5799, 0.4216, 0.5671], ["Y", 0.8655, 0.6965, 0.3449], ["Y", 0.6706, 0.6711, 0.6563], ["O", 0.5691, 0.9214, 0.8542], ["O", 0.9066, 0.2572, 0.5315], ["O", 0.6604, 0.3381, 0.4904], ["H", 0.9373, 0.8754, 0.1965], ["H", 0.547, 0.2706, 0.2027], ["H", 0.8466, 0.6278, 0.242], ["H", 0.839, 0.0992, 0.2244], ["H", 0.5175, 0.3042, 0.8873], ["H", 0.1776, 0.7722, 0.923], ["H", 0.7141, 0.6439, 0.9144], ["H", 0.2027, 0.507, 0.8925]]}, "structure_after_r2scan": {"lattice_angstrom": [[10.97, 0.0, 0.0], [-5.485, 9.5, 0.0], [0.0, 0.0, 24.625]], "sites_fractional": [["W", 0.175, 0.5971, 0.0597], ["S", 0.8326, 0.255, 0.9957], ["S", 0.8315, 0.2544, 0.1239], ["W", 0.3377, 0.923, 0.0597], ["S", 0.0008, 0.5874, 0.9965], ["S", 0.0013, 0.5881, 0.1227], ["W", 0.1631, 0.0893, 0.0599], ["S", 0.8351, 0.7601, 0.9969], ["S", 0.8298, 0.7568, 0.1194], ["W", 0.3315, 0.4222, 0.0592], ["S", 0.0031, 0.0929, 0.9939], ["S", 0.0017, 0.0916, 0.1253], ["W", 0.4987, 0.7594, 0.0601], ["S", 0.1635, 0.4218, 0.9966], ["S", 0.1658, 0.4233, 0.1229], ["W", 0.5052, 0.2561, 0.0587], ["S", 0.1671, 0.9248, 0.997], ["S", 0.1674, 0.9221, 0.1233], ["W", 0.6645, 0.5839, 0.0577], ["S", 0.3327, 0.2546, 0.996], ["S", 0.3352, 0.2562, 0.1223], ["W", 0.8365, 0.9356, 0.059], ["S", 0.498, 0.5903, 0.9961], ["S", 0.501, 0.5884, 0.1216], ["W", 0.6658, 0.0877, 0.0594], ["S", 0.3375, 0.759, 0.9943], ["S", 0.3365, 0.7594, 0.125], ["W", 0.8279, 0.4179, 0.0595], ["S", 0.5006, 0.0879, 0.9948], ["S", 0.5016, 0.0902, 0.1235], ["W", 0.0019, 0.7555, 0.0592], ["S", 0.6674, 0.4216, 0.9935], ["S", 0.6667, 0.4236, 0.123], ["W", 0.9954, 0.2503, 0.0599], ["S", 0.6651, 0.9232, 0.9946], ["S", 0.6661, 0.9234, 0.1245], ["Y", 0.0137, 0.6534, 0.6837], ["N", 0.7825, 0.6508, 0.5429], ["Y", 0.3025, 0.8697, 0.5522], ["Y", 0.2463, 0.3116, 0.3855], ["Y", 0.0722, 0.4072, 0.2891], ["O", 0.2502, 0.6306, 0.5514], ["Y", 0.4661, 0.0322, 0.8723], ["Y", 0.925, 0.449, 0.8083], ["Y", 0.3146, 0.2944, 0.6526], ["Y", 0.9584, 0.3146, 0.4477], ["N", 0.1029, 0.0625, 0.8114], ["Y", 0.9179, 0.1091, 0.5842], ["O", 0.2883, 0.5667, 0.8676], ["Y", 0.3335, 0.5231, 0.5021], ["N", 0.9114, 0.7768, 0.6604], ["O", 0.8469, 0.9048, 0.3369], ["O", 0.7714, 0.0823, 0.4299], ["O", 0.0057, 0.2826, 0.3627], ["Y", 0.9996, 0.3013, 0.6936], ["Y", 0.5067, 0.9286, 0.4245], ["Y", 0.6805, 0.1907, 0.5383], ["O", 0.5575, 0.9666, 0.5415], ["Y", 0.1008, 0.8575, 0.8239], ["O", 0.4986, 0.2465, 0.8615], ["O", 0.0996, 0.0843, 0.3789], ["Y", 0.6842, 0.817, 0.2657], ["O", 0.8482, 0.3141, 0.2823], ["O", 0.3305, 0.5294, 0.338], ["O", 0.5191, 0.2956, 0.2408], ["Y", 0.1199, 0.7874, 0.236], ["O", 0.2194, 0.0143, 0.5624], ["O", 0.2508, 0.6857, 0.7278], ["O", 0.4165, 0.3025, 0.3351], ["O", 0.4795, 0.7285, 0.4566], ["Y", 0.6398, 0.9026, 0.7618], ["O", 0.8651, 0.0801, 0.7517], ["O", 0.3531, 0.904, 0.358], ["O", 0.0799, 0.7227, 0.5899], ["O", 0.8859, 0.6057, 0.2627], ["O", 0.5205, 0.6972, 0.8051], ["N", 0.5995, 0.1827, 0.3526], ["O", 0.9891, 0.0267, 0.5126], ["O", 0.6689, 0.6694, 0.8848], ["O", 0.0762, 0.3741, 0.782], ["Y", 0.3097, 0.5369, 0.773], ["Y", 0.2301, 0.1848, 0.5181], ["O", 0.9227, 0.86, 0.235], ["Y", 0.3359, 0.9288, 0.7165], ["Y", 0.9045, 0.9678, 0.4275], ["Y", 0.9827, 0.8471, 0.5779], ["Y", 0.7062, 0.3866, 0.3005], ["O", 0.991, 0.7923, 0.4157], ["O", 0.3208, 0.1679, 0.4434], ["Y", 0.4176, 0.4524, 0.27], ["Y", 0.9813, 0.9605, 0.7176], ["O", 0.3432, 0.0018, 0.8032], ["O", 0.4711, 0.6722, 0.2423], ["Y", 0.339, 0.2037, 0.7921], ["O", 0.2634, 0.4352, 0.692], ["Y", 0.3146, 0.6234, 0.6415], ["O", 0.8511, 0.2713, 0.8551], ["N", 0.4615, 0.5414, 0.5762], ["N", 0.0682, 0.1471, 0.651], ["Y", 0.635, 0.2689, 0.6848], ["O", 0.8956, 0.6366, 0.8195], ["O", 0.8307, 0.0596, 0.2571], ["O", 0.5818, 0.8602, 0.3389], ["O", 0.7556, 0.7842, 0.7455], ["O", 0.7894, 0.1717, 0.6343], ["O", 0.5707, 0.0388, 0.7158], ["O", 0.3672, 0.858, 0.6352], ["O", 0.8507, 0.4121, 0.7246], ["Y", 0.7653, 0.1246, 0.3383], ["Y", 0.5969, 0.9563, 0.6335], ["Y", 0.4003, 0.0815, 0.2983], ["O", 0.3472, 0.9071, 0.2434], ["O", 0.1829, 0.2887, 0.2704], ["Y", 0.5362, 0.3102, 0.4145], ["Y", 0.9684, 0.1733, 0.8256], ["O", 0.746, 0.8826, 0.5956], ["Y", 0.6685, 0.6057, 0.7992], ["Y", 0.5069, 0.7321, 0.8873], ["O", 0.5776, 0.2334, 0.6005], ["O", 0.9873, 0.5178, 0.4689], ["Y", 0.5512, 0.649, 0.3871], ["Y", 0.0279, 0.5198, 0.5582], ["O", 0.1568, 0.3261, 0.4667], ["Y", 0.838, 0.595, 0.4623], ["O", 0.3323, 0.917, 0.466], ["O", 0.7368, 0.7498, 0.4403], ["O", 0.0648, 0.4897, 0.6426], ["O", 0.4483, 0.4316, 0.7828], ["Y", 0.2082, 0.9492, 0.4058], ["Y", 0.3642, 0.7503, 0.2979], ["Y", 0.0405, 0.0608, 0.2919], ["O", 0.11, 0.8462, 0.7369], ["O", 0.1417, 0.9296, 0.3029], ["O", 0.5379, 0.7648, 0.6818], ["Y", 0.6496, 0.7481, 0.5235], ["O", 0.4513, 0.4596, 0.435], ["O", 0.7469, 0.5079, 0.3792], ["O", 0.2493, 0.8435, 0.888], ["O", 0.3879, 0.1698, 0.707], ["O", 0.611, 0.4566, 0.6622], ["N", 0.3738, 0.3994, 0.5674], ["O", 0.6473, 0.6187, 0.3044], ["O", 0.143, 0.6271, 0.2759], ["Y", 0.5943, 0.4354, 0.5687], ["Y", 0.8759, 0.7215, 0.3391], ["Y", 0.6806, 0.6842, 0.6571], ["O", 0.5866, 0.9382, 0.8518], ["O", 0.9105, 0.2795, 0.535], ["O", 0.6629, 0.354, 0.4902], ["H", 0.9103, 0.8655, 0.1963], ["H", 0.5404, 0.2853, 0.2035], ["H", 0.8295, 0.6324, 0.2407], ["H", 0.8292, 0.1214, 0.2295], ["H", 0.5354, 0.3247, 0.8863], ["H", 0.2118, 0.7794, 0.918], ["H", 0.7366, 0.6737, 0.9107], ["H", 0.2151, 0.5146, 0.8936]]}, "definitions": "The barrier for holes is the channel's valence edge less the insulator's, and that for electrons is the insulator's conduction edge less the channel's. By our own rule, the glass's valence edge passes over one filled level for every 20 anions, which in oxides usually puts it 0.2 to 0.7 eV under the highest, and with nitrogen can put it further. Its conduction edge passes over up to as many empty levels that are spread over fewer than ten atoms.", "notes_on_the_results": {"why_null": "Most of this design's stacks have no gap, so charge can cross their interfaces and pin the line-up. The mean barriers are left null, as are those of each stack with no gap."}, "run_times": ["r²SCAN and HSE06 on the channel in our DFT code, 2 runs (3 to 12 atoms): 22 to 28 s each on 16 vCPUs (AMD EPYC, Intel Xeon).", "melt, quench and vibrations of the glass with PET-MAD, 6 runs (102 atoms): 1,821 to 2,378 s each on 4 vCPUs (AMD EPYC).", "r²SCAN relaxation of the glass in our DFT code, 6 runs (102 atoms): 200 to 579 s each on 16 vCPUs (AMD EPYC, Intel Xeon).", "levels of the glass in our DFT code, once with HSE06 and twice with dielectric-dependent PBE0, 6 runs (102 atoms): 327 to 630 s each on 16 vCPUs (AMD EPYC, Intel Xeon).", "melt and quench of the film with PET-MAD, 16 runs (121 atoms): 1,274 to 2,051 s each on 4 vCPUs (AMD EPYC, Intel Xeon).", "relaxation of the sheet on the film with PET-MAD and D3, 16 runs (157 atoms): 256 to 675 s each on 4 vCPUs (AMD EPYC, Intel Xeon).", "r²SCAN+rVV10 relaxation of the stack in our DFT code, 16 runs (157 atoms): 77 to 221 s each on 16 vCPUs (AMD EPYC, Intel Xeon)."]}